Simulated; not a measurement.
{"series": "Zn through sheets with one chalcogen vacancy in the upper face", "what_changes": "the sheet", "about": "These values are gathered from the members' own records, and the series may have further members that aren't given here. A pair of members is compared in the methods that have both. The methods disagree on it if two put it in opposite orders, each by more than any stated margin, and it's otherwise too close to tell if one is within that margin. Signs are counted likewise. A percentage is null where the mean size is within the margin. Agreement between methods doesn't show that they're right.", "quantities": [{"quantity": "the barrier for one neutral atom to pass through, from where it lands on the upper face (0 where it falls into the opening; a low one can hide a deep trap, as it leaves out the energy to get away), in eV", "methods_and_checks": ["Plane-wave PAW DFT in our DFT code, on a neutral, free-standing sheet. r²SCAN+rVV10 (in TaS₂ and NbS₂, rev-vdW-DF2) relaxed the minima and paths, which the learned potential PET-MAD-S 1.6 proposed, and the other functionals are single points at its structures. The barriers are unchecked, as we found no measured one for a metal's passage through a known opening. Against related measurements, mostly on supported sheets or bulk crystals, r²SCAN+rVV10 missed two of our marks. Taking a top under the free atom's energy plus 0.3 eV as passable, it gave 4 of 5 reported outcomes (3 of them inferred with DFT's help), but not the only one that was blocked, Au at bilayer silica. For K on graphene it gave a binding 46% (0.46 eV) stronger, and a height just over 7% lower, than those on graphite, against marks of 25% and 7%. It met our marks on 6 bond lengths in graphene's holes (1.2% off on average; 4 are EXAFS fits of N-doped carbon powders) and on adatoms' sites and magnetism (5 of 6 right, but not Co's site). The search can miss a lower path or minimum. A second one, with other random starts and twice the effort, moved 5 of 58 random cases' barriers by over 0.1 eV: one down by 0.4 eV (53%), and four up by 8 to 14%. Another learned potential led DFT to a barrier over 0.1 eV lower in 2 of 27 (by 4 to 5%), and to such a deeper minimum in 1 of 28 (by 7% of its binding). Cells about twice as large moved 10 barriers by 0.05 eV on average (1.5% of their mean, but 45% of the smallest), and their binding energies by up to 7%, though the cases that depend most on the k-mesh weren't among them. In 4 cases VASP, on the same structures, differed by up to 0.02 eV in the barrier (at most 8%) and up to 0.13 eV in the binding energy (29% of that one)."], "members": [{"member": "monolayer 1H-MoSe₂", "r²SCAN+rVV10": 3.86, "HSE06+rVV10": 3.96, "rev-vdW-DF2": 3.91, "RPBE": 4.06}, {"member": "monolayer 1H-MoS₂", "note": "In r²SCAN+rVV10 the cell's moment is 2 μB at the upper landing and 0 at the top, so the barrier assumes that the spin changes freely on the way.", "r²SCAN+rVV10": 4.97, "HSE06+rVV10": 5.06, "rev-vdW-DF2": 4.94, "RPBE": 4.92}, {"member": "monolayer 1H-MoTe₂", "note": "In r²SCAN+rVV10 the cell's moment is 2 μB at the upper landing and 0 at the top, so the barrier assumes that the spin changes freely on the way.", "r²SCAN+rVV10": 2.84, "HSE06+rVV10": 3.18, "rev-vdW-DF2": 2.77, "RPBE": 2.74}, {"member": "monolayer 1H-NbS₂", "note": "On the way from below the atom meets a trap, out of which it has to climb about 2.9 eV in rev-vdW-DF2, more than the barrier from that side.", "rev-vdW-DF2": 2.81, "r²SCAN+rVV10": 2.69, "RPBE": 2.63}, {"member": "monolayer 1H-TaS₂", "rev-vdW-DF2": 3.61, "r²SCAN+rVV10": 3.55, "RPBE": 3.7}, {"member": "monolayer 1H-WSe₂", "note": "A trap lies on the path, out of which the atom has to climb about 4.0 eV in r²SCAN+rVV10, more than the barrier from above.", "r²SCAN+rVV10": 3.49, "HSE06+rVV10": 3.61, "rev-vdW-DF2": 4.01, "RPBE": 4.38}, {"member": "monolayer 1H-WS₂", "r²SCAN+rVV10": 5.6, "HSE06+rVV10": 5.84, "rev-vdW-DF2": 5.62, "RPBE": 5.6}, {"member": "monolayer 1T-HfS₂", "r²SCAN+rVV10": 1.79, "HSE06+rVV10": 2.09, "rev-vdW-DF2": 2.07, "RPBE": 2.27}, {"member": "monolayer 1T-PtSe₂", "note": "In r²SCAN+rVV10 the cell's moment is 2 μB at the upper landing and 0 at the top, so the barrier assumes that the spin changes freely on the way.", "r²SCAN+rVV10": 1.59, "HSE06+rVV10": 1.82, "rev-vdW-DF2": 1.44, "RPBE": 1.19}, {"member": "monolayer 1T-PtS₂", "note": "In r²SCAN+rVV10 the cell's moment is 2 μB at the upper landing and 0 at the top, so the barrier assumes that the spin changes freely on the way.", "r²SCAN+rVV10": 1.88, "HSE06+rVV10": 2.12, "rev-vdW-DF2": 1.77, "RPBE": 1.82}, {"member": "monolayer 1T-SnS₂", "note": "From below the atom can stop at a height of -2.3 Å, but a way that never rises more than 0.1 eV above that leads on to a minimum that is 0.73 eV lower, in r²SCAN+rVV10 on the coarser k-mesh. So that minimum is taken as the landing. The finer k-mesh moved r²SCAN+rVV10's barrier from 0.40 to 0.32 eV, so it probably depends on the cell's size too.", "r²SCAN+rVV10": 0.32, "HSE06+rVV10": 0.3, "rev-vdW-DF2": 0.55, "RPBE": 0.55}, {"member": "monolayer 1T-TiS₂", "note": "In r²SCAN+rVV10 the cell's moment is 2 μB at the upper landing and 4 at the top, so the barrier assumes that the spin changes freely on the way.", "r²SCAN+rVV10": 1.54, "HSE06+rVV10": 1.62, "rev-vdW-DF2": 1.84, "RPBE": 1.94}, {"member": "monolayer 1T-ZrS₂", "note": "In r²SCAN+rVV10 the cell's moment is 2 μB at the upper landing and 0 at the top, so the barrier assumes that the spin changes freely on the way.", "r²SCAN+rVV10": 1.64, "HSE06+rVV10": 1.86, "rev-vdW-DF2": 1.85, "RPBE": 2.05}, {"member": "monolayer GaS", "note": "A trap lies on the path, out of which the atom has to climb about 2.0 eV in r²SCAN+rVV10, more than the barrier from above. The finer k-mesh moved r²SCAN+rVV10's binding energy from 0.27 to 0.47 eV, so it probably depends on the cell's size too.", "r²SCAN+rVV10": 1.42, "HSE06+rVV10": 1.56, "rev-vdW-DF2": 1.42, "RPBE": 1.61}, {"member": "monolayer GaSe", "note": "A trap lies on the path, out of which the atom has to climb about 2.2 eV in r²SCAN+rVV10, more than the barrier from above. On the way from below the atom meets a trap, out of which it has to climb about 1.4 eV in r²SCAN+rVV10, more than the barrier from that side. The finer k-mesh moved r²SCAN+rVV10's binding energy from 0.73 to 0.96 eV, so it probably depends on the cell's size too.", "r²SCAN+rVV10": 1.16, "HSE06+rVV10": 1.28, "rev-vdW-DF2": 1.16, "RPBE": 1.33}], "agreement": {"margin": 0.1, "all methods": {"on_each_member's_sign": {"agree": 15, "disagree": 0}, "on_each_pair's_order": {"agree": 93, "disagree": 6, "too_close_to_tell": 6}}, "rev-vdW-DF2 against r²SCAN+rVV10": {"on_each_member's_sign": {"agree": 15, "disagree": 0}, "on_each_pair's_order": {"agree": 95, "disagree": 0, "too_close_to_tell": 10}, "mean_difference": 0.0953, "mean_absolute_difference_as_percent_of_the_mean_size": 5.6, "mean_absolute_difference_in_changes_between_members_as_percent_of_their_mean_size": 12.2}, "RPBE against r²SCAN+rVV10": {"on_each_member's_sign": {"agree": 15, "disagree": 0}, "on_each_pair's_order": {"agree": 95, "disagree": 5, "too_close_to_tell": 5}, "mean_difference": 0.163, "mean_absolute_difference_as_percent_of_the_mean_size": 9.9, "mean_absolute_difference_in_changes_between_members_as_percent_of_their_mean_size": 20.2}, "HSE06+rVV10 against r²SCAN+rVV10": {"on_each_member's_sign": {"agree": 13, "disagree": 0}, "on_each_pair's_order": {"agree": 73, "disagree": 0, "too_close_to_tell": 5}, "mean_difference": 0.169, "mean_absolute_difference_as_percent_of_the_mean_size": 7.0, "mean_absolute_difference_in_changes_between_members_as_percent_of_their_mean_size": 6.7}}}, {"quantity": "the atom's binding energy in the deepest minimum that was found at the opening with the sheet's atoms in their places, from the free atom (positive where it binds), in eV", "methods_and_checks": ["Plane-wave PAW DFT in our DFT code, on a neutral, free-standing sheet. r²SCAN+rVV10 (in TaS₂ and NbS₂, rev-vdW-DF2) relaxed the minima and paths, which the learned potential PET-MAD-S 1.6 proposed, and the other functionals are single points at its structures. The barriers are unchecked, as we found no measured one for a metal's passage through a known opening. Against related measurements, mostly on supported sheets or bulk crystals, r²SCAN+rVV10 missed two of our marks. Taking a top under the free atom's energy plus 0.3 eV as passable, it gave 4 of 5 reported outcomes (3 of them inferred with DFT's help), but not the only one that was blocked, Au at bilayer silica. For K on graphene it gave a binding 46% (0.46 eV) stronger, and a height just over 7% lower, than those on graphite, against marks of 25% and 7%. It met our marks on 6 bond lengths in graphene's holes (1.2% off on average; 4 are EXAFS fits of N-doped carbon powders) and on adatoms' sites and magnetism (5 of 6 right, but not Co's site). The search can miss a lower path or minimum. A second one, with other random starts and twice the effort, moved 5 of 58 random cases' barriers by over 0.1 eV: one down by 0.4 eV (53%), and four up by 8 to 14%. Another learned potential led DFT to a barrier over 0.1 eV lower in 2 of 27 (by 4 to 5%), and to such a deeper minimum in 1 of 28 (by 7% of its binding). Cells about twice as large moved 10 barriers by 0.05 eV on average (1.5% of their mean, but 45% of the smallest), and their binding energies by up to 7%, though the cases that depend most on the k-mesh weren't among them. In 4 cases VASP, on the same structures, differed by up to 0.02 eV in the barrier (at most 8%) and up to 0.13 eV in the binding energy (29% of that one)."], "members": [{"member": "monolayer 1H-MoSe₂", "r²SCAN+rVV10": 1.34, "HSE06+rVV10": 1.62, "rev-vdW-DF2": 0.74, "RPBE": 0.21}, {"member": "monolayer 1H-MoS₂", "r²SCAN+rVV10": 1.08, "HSE06+rVV10": 1.36, "rev-vdW-DF2": 0.51, "RPBE": -0.01}, {"member": "monolayer 1H-MoTe₂", "r²SCAN+rVV10": 1.86, "HSE06+rVV10": 2.16, "rev-vdW-DF2": 1.24, "RPBE": 0.74}, {"member": "monolayer 1H-NbS₂", "rev-vdW-DF2": 1.12, "r²SCAN+rVV10": 1.39, "RPBE": 0.66}, {"member": "monolayer 1H-TaS₂", "rev-vdW-DF2": 1.05, "r²SCAN+rVV10": 1.27, "RPBE": 0.6}, {"member": "monolayer 1H-WSe₂", "r²SCAN+rVV10": 0.89, "HSE06+rVV10": 1.06, "rev-vdW-DF2": 0.3, "RPBE": -0.25}, {"member": "monolayer 1H-WS₂", "r²SCAN+rVV10": 0.61, "HSE06+rVV10": 0.77, "rev-vdW-DF2": 0.05, "RPBE": -0.51}, {"member": "monolayer 1T-HfS₂", "r²SCAN+rVV10": 1.14, "HSE06+rVV10": 1.16, "rev-vdW-DF2": 0.94, "RPBE": 0.46}, {"member": "monolayer 1T-PtSe₂", "r²SCAN+rVV10": 1.98, "HSE06+rVV10": 2.01, "rev-vdW-DF2": 1.25, "RPBE": 0.64}, {"member": "monolayer 1T-PtS₂", "r²SCAN+rVV10": 1.61, "HSE06+rVV10": 1.67, "rev-vdW-DF2": 0.89, "RPBE": 0.28}, {"member": "monolayer 1T-SnS₂", "note": "In r²SCAN+rVV10 a minimum with an atom of the sheet out of its place lies 0.08 eV deeper. The finer k-mesh moved r²SCAN+rVV10's barrier from 0.40 to 0.32 eV, so it probably depends on the cell's size too.", "r²SCAN+rVV10": 2.1, "HSE06+rVV10": 2.01, "rev-vdW-DF2": 1.69, "RPBE": 1.22}, {"member": "monolayer 1T-TiS₂", "r²SCAN+rVV10": 1.11, "HSE06+rVV10": 1.07, "rev-vdW-DF2": 0.91, "RPBE": 0.37}, {"member": "monolayer 1T-ZrS₂", "r²SCAN+rVV10": 1.08, "HSE06+rVV10": 1.08, "rev-vdW-DF2": 0.87, "RPBE": 0.39}, {"member": "monolayer GaS", "note": "In r²SCAN+rVV10 a minimum with an atom of the sheet out of its place lies 0.43 eV deeper. The finer k-mesh moved r²SCAN+rVV10's binding energy from 0.27 to 0.47 eV, so it probably depends on the cell's size too.", "r²SCAN+rVV10": 0.47, "HSE06+rVV10": 0.21, "rev-vdW-DF2": -0.34, "RPBE": -0.9}, {"member": "monolayer GaSe", "note": "In r²SCAN+rVV10 a minimum with an atom of the sheet out of its place lies 0.45 eV deeper. The finer k-mesh moved r²SCAN+rVV10's binding energy from 0.73 to 0.96 eV, so it probably depends on the cell's size too.", "r²SCAN+rVV10": 0.96, "HSE06+rVV10": 0.72, "rev-vdW-DF2": 0.11, "RPBE": -0.42}], "agreement": {"margin": 0.1, "all methods": {"on_each_member's_sign": {"agree": 10, "disagree": 4, "too_close_to_tell": 1}, "on_each_pair's_order": {"agree": 76, "disagree": 12, "too_close_to_tell": 17}}, "rev-vdW-DF2 against r²SCAN+rVV10": {"on_each_member's_sign": {"agree": 13, "disagree": 1, "too_close_to_tell": 1}, "on_each_pair's_order": {"agree": 85, "disagree": 5, "too_close_to_tell": 15}, "mean_difference": -0.504, "mean_absolute_difference_as_percent_of_the_mean_size": 40.0, "mean_absolute_difference_in_changes_between_members_as_percent_of_their_mean_size": 49.7}, "RPBE against r²SCAN+rVV10": {"on_each_member's_sign": {"agree": 10, "disagree": 4, "too_close_to_tell": 1}, "on_each_pair's_order": {"agree": 81, "disagree": 7, "too_close_to_tell": 17}, "mean_difference": -1.03, "mean_absolute_difference_as_percent_of_the_mean_size": 81.6, "mean_absolute_difference_in_changes_between_members_as_percent_of_their_mean_size": 57.5}, "HSE06+rVV10 against r²SCAN+rVV10": {"on_each_member's_sign": {"agree": 13, "disagree": 0}, "on_each_pair's_order": {"agree": 63, "disagree": 2, "too_close_to_tell": 13}, "mean_difference": 0.0515, "mean_absolute_difference_as_percent_of_the_mean_size": 11.9, "mean_absolute_difference_in_changes_between_members_as_percent_of_their_mean_size": 36.6}}}]}